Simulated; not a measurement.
{"formula": "YCu6Ga6", "space_group": "Immm", "property": "orbital make-up of the electronic states", "method": {"name": "r²SCAN, with Löwdin's projections of the states", "program": "our DFT code", "known_error": "In our tests on 61 crystals, our DFT code and VASP agreed within 0.05 eV on a centre and 1 point on a share nine times in ten, but another choice of orbitals often changes a share by 10 to 60% of itself, and typically moves a centre by 0.1 eV, or by 0.3 for an early metal's d and 0.7 for a metal's p."}, "notes": ["Our DFT code projects the states on free atoms' orbitals, made orthogonal by Löwdin's method, and our own script averages over energy, so counts and shares are approximate.", "A shell's centre is the mean energy of the middle 80% of its filled states, over all its element's atoms, and its marks are the means around their 10% and 90% points. Its count includes its share of the bonds, so a formally empty shell has one too.", "Energies are from the Fermi level, and states are counted down to −12 eV, or −17 for Y 4d, Ga 4s and Ga 4p. A shell may have gaps between its marks, so its centre is a mean and needn't be a level. Weight in a distant band can pull a mark far out, and the centre too.", "Densities of states are of both spins, and are converged to about 5%, except beside narrow peaks and in dips. Those at the Fermi level are averaged over about 0.1 eV, so beside a steep edge they take in its tail.", "The rest of the states lies in shells that aren't named, such as most elements' outer s, or in no orbital, as between the atoms. Most metals' empty p shells aren't projected on, so their neighbours' counts and shares take in part of that weight.", "The d shell of Y is wide enough to take in part of the neighbours' states, so its weight in the filled states and at the Fermi level can be too high."], "structure": {"cell": {"a": 5.117, "b": 8.429, "c": 8.622}, "sites": [["Y", "2a", 0, 0, 0], ["Cu", "4h", 0, 0.2664, 0.5], ["Cu", "8k", 0.25, 0.25, 0.25], ["Ga", "4g", 0, 0.3474, 0], ["Ga", "4i", 0, 0, 0.3482], ["Ga", "4j", 0.5, 0, 0.1957]], "relaxed_in": "r²SCAN", "starting_structure": "a calculated one from the Alexandria database"}, "values": {"filled_shells": {"Y 4d": {"electrons_per_atom": 2.5, "centre_eV": -2.72, "lower_mark_eV": -7.2, "upper_mark_eV": -0.4}, "Cu 3d": {"electrons_per_atom": 9.7, "centre_eV": -3.58, "lower_mark_eV": -4.8, "upper_mark_eV": -2.4}, "Ga 4s": {"electrons_per_atom": 1.2, "centre_eV": -6.73, "lower_mark_eV": -10.3, "upper_mark_eV": -2.0}, "Ga 4p": {"electrons_per_atom": 2.4, "centre_eV": -3.89, "lower_mark_eV": -8.6, "upper_mark_eV": -0.8}}, "states_at_the_fermi_level_per_eV_per_atom": 0.22, "mean_states_per_eV_per_atom_in_ranges_from_the_fermi_level": {"−1.5 to 0 eV": 0.38, "−0.3 to 0 eV": 0.25, "0 to 0.3 eV": 0.22, "0 to 1.5 eV": 0.24}, "shares_at_the_fermi_level_percent": {"Ga 4p": 46, "Y 4d": 18, "Cu 3d": 17, "Ga 4s": 9, "the rest": 11}, "states_at_the_fermi_level_per_eV_per_atom_of_its_element": {"Y 4d": 0.5, "Cu 3d": 0.077, "Ga 4s": 0.042, "Ga 4p": 0.21}}, "ground_state": {"method": "r²SCAN", "program": "our DFT code", "energy_above_hull_meV_per_atom": 0, "magnetic_order": "none"}, "notes_on_the_results": {"notes": ["Within 1.5 eV of the Fermi level the density of states, per eV and atom and averaged over about 0.1 eV, is highest (0.55) at −1.45 eV. Within 1.5 eV of the Fermi level it is lowest (0.21) at +0.05 eV."]}, "run_times": {"this_property": ["Our DFT code, r²SCAN single point with density of states (13 atoms, 8×8×8 k-mesh, 15×15×15 k-mesh for the density of states): 67 s on 16 vCPUs (AMD EPYC)."]}}